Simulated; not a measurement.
{"formula": "MnRh", "space_group": "Pm-3m", "property": "magnetocrystalline anisotropy and orbital moments", "method": {"name": "r²SCAN with spin–orbit coupling, in the projected form, by second variation, summed by tetrahedra", "program": "dft", "known_error": "On 20 ferromagnetic metals in our tests, given their measured structures and orders, it had the measured easy direction for 16 and the anisotropy constant within a factor of two for 10, but another order can reverse its sign. r²SCAN has no unique form for spins that can tilt. On 60 random magnets with small cells, in the DFT code but with smearing, older PAW data and coarser k-meshes, the spin–orbit part in its multicollinear form, which we trust less, differed from the projected form's by a median of 21%, and had the other sign for 6. In the projected form, second variation came within 10% of self-consistent runs for 56 of the 58 of those that had both."}, "notes": ["These values belong to the calculated collinear order, which may well not be the real one, and another order would have others.", "In the calculated order, spins are opposed in half of the Mn–Mn pairs at 3.03 Å and in half at 4.29 Å. The real crystal's pattern can be another.", "The anisotropy is for 0 K, and includes the dipolar energy. We haven't tested the orbital moments against measurements.", "The remaining notes are on the crystal's structure and ground state.", "r²SCAN can give a metal moments that are too large, or that the real one lacks, and can choose the wrong order.", "r²SCAN's large moments on Mn made several metals' volumes over 5% too large in our tests."], "caution": "The crystal's structure or ground state is in some doubt; see the notes after the results.", "values": {"anisotropy_constant_MJ_per_m3": 0.6, "anisotropy_energy_meV_per_magnetic_atom": 0.11, "easy_axis": "[1 −1 −1]", "direction_is_clear_of_the_k_point_error": true, "orbital_moments_μB": {"spins along [1 −1 −1]": {"Mn": 0.018, "Rh": -0.006}, "spins along [110]": {"Mn": 0.021, "Rh": 0.016}}}, "structure": {"cell": {"a": 3.034}, "sites": [["Mn", "1a", 0, 0, 0], ["Rh", "1b", 0.5, 0.5, 0.5]], "relaxed_in": "r²SCAN", "starting_structure": "a measured one from the Crystallography Open Database"}, "ground_state": {"method": "r²SCAN", "program": "dft", "energy_above_hull_meV_per_atom": 0, "magnetic_order": "antiferromagnetic", "kind_of_order_is_decided_in_this_method": false}, "notes_on_the_results": {"notes": ["Spin–orbit coupling is added to the collinear state by second variation. In r²SCAN the spin moments within atomic spheres are Mn ±3.90; Rh ±0.30 and 0.00 μB.", "The easy axis is [1 −1 −1]. Spins at right angles to it, along [110], cost 0.105 meV per magnetic atom more, so K = 0.60 MJ/m³, to within about 0.02 from the k-points and how they are summed. The order has less symmetry than the crystal, and this is for the domain whose spins are reversed by the shortest step along [011] and kept by that along [101].", "In meV per magnetic atom, the energy along [110] less that along [1 −1 −1] is made of +0.211 from spin–orbit coupling in second variation with smearing, −0.002 from removing the smearing and −0.103 from the dipolar fields between the atoms (without a sample's shape). Half the change in each element's spin–orbit energy is Mn +0.049, Rh +0.149. That splits what two elements cause together equally between them, and would add up to the first part if second order were exact.", "Orbital moments are means over a site's atoms, projected on orthogonalised (Löwdin) atomic orbitals, in second variation, and positive where parallel to the atom's spin.", "The dipolar part is summed over the spin density of the run without spin–orbit coupling. It leaves out each atom's field on itself, taking an atom to be all the points that lie nearest to it.", "In its projected form, r²SCAN sees the spin density only along the direction that is being tested, so a tilt of the spins away from that direction has no exchange field.", "The finest k-mesh has 3,136 points. The directions' energies are summed on it by tetrahedra, which have no smearing but converge more slowly with the k-mesh. The density, the spin and orbital moments and the elements' shares have a Gaussian smearing of 0.1 eV. The PAW data and the cutoff, of 528 eV, are the defaults of the DFT code.", "The remaining notes are on the crystal's structure and ground state.", "The magnetic order is undecided, since the lowest states are too close to rank with confidence."]}, "run_times": {"this_property": ["r²SCAN single point (8 atoms, 392 k-points, spin-polarised): 20 s on 4 vCPUs (Intel Xeon).", "NumPy and SciPy, dipolar sum over the spin density: 4 s on 4 vCPUs (Intel Xeon).", "r²SCAN single point with force-theorem magnetic anisotropy, continued from the converged state, 2 runs (8 atoms, 392 k-points, spin-polarised): 54 s and 2.5 min (3,136-point k-mesh for the non-self-consistent bands) on 4 vCPUs (Intel Xeon).", "Together these used 15 vCPU-minutes."]}}